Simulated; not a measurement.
{"formula": "ScAlN2", "space_group": "Pmc2_1", "property": "point defect", "of": {"defect": "N vacancy", "site": ["N", "2a", 0, 0.1831, 0.5643]}, "method": {"name": "r²SCAN supercell at one k-point, searched from several starting structures in PBEsol, corrected for its size, and set against HSE06's band edges", "program": "VASP 6.6.1, with our DFT code for the band edges and the permittivity, and pydefect 0.10.1 for the correction", "known_error": "Seven anion vacancies' levels were 0.6 eV from measured ones on average; formation energies were 0.5 eV off for Schottky and Frenkel pairs, nearly all in halides, and a like calculation of neutral oxygen vacancies was 0.8 eV off."}, "notes": ["The remaining notes are on the crystal's structure and ground state.", "The gap in r²SCAN is typically 20 to 30% too narrow, by our tests."], "caution": "Some of these results are doubtful; see the notes after them.", "values": {"host_band_gap_eV": 4.22, "stable_charges": [3, 2, 1, 0, -1, -2], "transition_levels": [{"charges": "+3/+2", "above_valence_band_eV": 0.71, "below_conduction_band_eV": 3.51}, {"charges": "+2/+1", "above_valence_band_eV": 1.33, "below_conduction_band_eV": 2.89}, {"charges": "+1/0", "above_valence_band_eV": 2.8, "below_conduction_band_eV": 1.42}, {"charges": "0/-1", "above_valence_band_eV": 3.19, "below_conduction_band_eV": 1.03}, {"charges": "-1/-2", "above_valence_band_eV": 4.1, "below_conduction_band_eV": 0.13}], "formation_energy_with_fermi_level_at_valence_band_top_eV": {"+3": -3.39, "+2": -2.68, "+1": -1.35, "0": 1.46, "-1": 4.65, "-2": 8.75}, "formation_energy_with_fermi_level_in_mid_gap_eV": 0.77, "growth_for_these_energies": {"favours_the_defect": "most", "chemical_potentials_from_elements_at_0_K_eV": {"N": -3.06}, "in_equilibrium_with": ["the phases into which the crystal would decompose, in its place", "solid ScN from the Materials Project", "solid ScAl₃ from the Materials Project"]}, "opposite_growth": {"chemical_potentials_from_elements_at_0_K_eV": {"N": -1.03}, "in_equilibrium_with": ["the phases into which the crystal would decompose, in its place", "N₂ gas at 1000 K and 1 bar"], "adds_to_formation_energy_eV": 2.02}, "unpaired_electrons": {"+3": 0, "+2": 1, "+1": 0, "0": 1, "-1": 0, "-2": 1}, "capture_of_a_carrier": {"charge_before": 0, "captures": "hole", "zero_phonon_line_eV": 2.8, "relaxation_energy_eV": 0.57, "mean_phonon_energy_meV": 63, "huang_rhys_factor": 9.0, "classical_barrier_to_nonradiative_capture_eV": 2.18, "emission_peak_if_radiative_eV": 2.23, "emission_width_at_300_K_eV": 0.49}}, "structure": {"cell": {"a": 3.323, "b": 5.904, "c": 4.952}, "sites": [["Sc", "2a", 0, 0.1755, 0], ["Al", "2b", 0.5, 0.3403, 0.4814], ["N", "2a", 0, 0.1831, 0.5643], ["N", "2b", 0.5, 0.3594, 0.1015]], "relaxed_in": "r²SCAN", "starting_structure": "an ordered model of a disordered alloy, made by putting other elements into a structure from the Materials Project or the Crystallography Open Database and relaxing it with the learned potential PET-OMat"}, "ground_state": {"method": "r²SCAN", "program": "our DFT code", "energy_above_hull_meV_per_atom": 197, "magnetic_order": "none"}, "notes_on_the_results": {"notes": ["Charges from +3 to −3 were calculated, in a supercell of 64 atoms whose images lie 9.9 Å apart. There, at one mean-value k-point, away from Γ, VASP relaxed 16 defect structures with PBEsol, and then, with r²SCAN, the best at each charge that the defect held. A relaxation stops, often at its first step in the second functional, once it is predicted to gain under 4 meV more in the first or 8 meV in the second, and that gain is counted. One that runs out of steps may have up to 50 meV left. The size correction (after Kumagai and Oba) uses a static permittivity of 9.8 to 15.4 by axis. Of two sites it is on the one that is lowest at a charge of +3, by 0.38 eV in PBEsol. Its other charges were started only there, and on another site its levels may differ.", "Aligned by the mean electrostatic potential, HSE06's valence-band top lies 0.62 eV below r²SCAN's, and its conduction-band bottom 0.20 eV above r²SCAN's, whose gap is 3.41 eV with the supercell's settings. Unless it is said below, a deep level stays put while those edges move, so its depth changes by that edge's shift.", "At a charge of +3, its 2 nearest Al (at first 1.95 Å away) move about 0.5 Å outwards, and its 2 nearest Sc (at first 2.15 Å away) move by 0.1 to 0.4 Å outwards. At a charge of +2, with one unpaired electron and 36% of the atoms' spin on two Sc, its 2 nearest Al (at first 1.95 Å away) move about 0.3 Å outwards, and its 2 nearest Sc (at first 2.15 Å away) move by up to 0.3 Å outwards. At a charge of +1, its 2 nearest Al (at first 1.95 Å away) move about 0.1 Å outwards, and its 2 nearest Sc (at first 2.15 Å away) move by up to 0.2 Å outwards. At a charge of 0, with one unpaired electron and 60% of the atoms' spin on two Sc and two N, its 2 nearest Al (at first 1.95 Å away) move about 0.05 Å outwards, and its 2 nearest Sc (at first 2.15 Å away) move by under 0.05 Å on average. At a charge of −1, its 2 nearest Al (at first 1.95 Å away) move about 0.05 Å outwards, and its 2 nearest Sc (at first 2.15 Å away) move about 0.1 Å inwards.", "These energies put the crystal 197 meV per atom above its competing phases of other formulas, so it is taken as level with them, which narrows the chemical potentials' range or fixes them.", "At a charge of 0 the defect can capture a hole from the valence-band top, which frees 2.80 eV. The atoms then move, by 1.8 amu^½ Å in mass-weighted distance, and give 0.57 eV to phonons, so the emission peaks at 2.23 eV. Of that relaxation, 0.21 eV is the correction for the cell's size, mostly for the ions' polarisation beyond it. The motion and its forces are only those within the cell. By the forces that set off that motion, the phonons' mean energy is 63 meV, and so the Huang–Rhys factor is 9.0. That makes the band 0.45 eV wide at half its height in the cold, and 0.49 eV at 300 K. The two states' parabolas cross 2.2 eV up, which is the classical barrier to capture without light. Any error in HSE06's gap passes into these energies. Stiff modes rule the phonons' mean energy, so the Huang–Rhys factor is a lower bound. In our tests in GaN, this method's emission peaks were 0.15 to 0.9 eV too low.", "That near the conduction-band bottom, and at so high a charge, (−1/−2) may not lie in the gap at all, given the error of the correction for the cell's size.", "These numbers aren't settled, and are only for information. With the Fermi level at the valence-band top, the formation energy came out at 13.30 eV at a charge of −3.", "N₂ is taken as no richer than at 1000 K and 1 bar, and all else is at 0 K. With the Fermi level less than 1.35 eV above the valence-band top its energy is below zero, so it would form until it had pushed the Fermi level back. No growth is in equilibrium with so unstable a crystal. Its own atoms' chemical potentials are on average 0.20 eV higher than those that are used, and one element's may be several times that, which would shift the formation energies, but not the levels.", "The level (−1/−2) lies inside r²SCAN's own conduction band, and would leave the gap if it moved with that edge to HSE06's. Its structure at a charge of −2 isn't described here, and may differ by bonds that are broken or made. HSE06 often makes so wide a gap too narrow, by a few tenths of an eV or, in the widest, by over 2 eV, so levels may lie further from one edge or both than is given, and one just inside the true gap may be missed. The edges' error also passes into the formation energies of charged states, and of those with a shallow or localised carrier.", "The remaining notes are on the crystal's structure and ground state.", "Another structure of this formula, one from the Materials Project in space group Pna2_1, lies 20 meV per atom below the crystal."]}, "run_times": {"this_property": ["Our DFT code, r²SCAN single point (8 atoms, 90 k-points): 6 s on 4 vCPUs (Intel Xeon).", "Our DFT code, HSE06 single point with band energies (8 atoms, 64 k-points, bands at 2 k-points): 16 s on 16 vCPUs (AMD EPYC).", "Our DFT code, r²SCAN single point with band energies (8 atoms, 250 k-points, bands at 4 k-points): 10 s on 4 vCPUs (Intel Xeon).", "Our DFT code, r²SCAN DFPT Γ-point phonons, permittivity and Born charges with their ground state (8 atoms, 90 k-points, further k-points of its own for the field's response): 10 s on 16 vCPUs (AMD EPYC).", "pydefect, finite-size charge corrections, 21 runs: 2 to 3 s each on 4 vCPUs (AMD EPYC), summing to 53 s.", "Its runs, timed or not, include those on the perfect crystal, and any on an element, but not those behind its hull of competing phases."]}}